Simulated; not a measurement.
{"material": "amorphous SiO₂/largely crystalline HfO₂ with an oxide layer of 75% Ac and 25% Eu", "family": "dipole layers between amorphous silica and largely crystalline hafnia", "design": {"dopant": "Eu", "codopant": "Ac", "share": 75}, "added_cations_1e14_per_cm2": {"Ac": 5.44, "Eu": 1.81}, "method": "Learned potentials made this structure. NEP89 quenched the two films, and PET-MAD relaxed them, and then, with every mass set to 25 u, melted the middle of the stack at 5000 K, held it at 3200 K for 4.5 ps, cooled it to 1400 K in 9 ps and then to 100 K, and relaxed it. r²SCAN in VASP at 420 eV (PAW, Γ point, dipole correction) then relaxed it for up to 12 steps, towards 0.12 eV/Å. Atoms tagged 0 stayed where the potentials put them, and those tagged 2 moved as one body. A threshold shift is the vacuum step of a blank, which is the same stack with a layer of HfO₂, less this stack's. The learned potential is poor for open 4f shells, so it melted Y in place of Eu, and only the DFT relaxation tells the two apart. There Eu is trivalent, with its 4f electrons held in the core, so their levels are left out of the gap. Our DFT code has no PAW file of Eu, Gd or Yb with 4f in the core, so VASP calculated these cells. The undoped ones are our DFT code's.", "check_against_measurements": "This method missed its check: for six elements, differences between mean shifts were 0.32 V off, where 0.25 was allowed and predicting no change gives 0.44. That supports a large change's direction, and not its size. The other quantities are unchecked. No measured shift was compared for Ac. No measured shift was compared for Eu.", "limits": "There is no silicon channel, gate metal or fixed charge, and the layer was put at the interface by hand. The potentials have no explicit long-range electrostatics. PET-MAD's energies favour large dipoles more than r²SCAN's do, so it probably exaggerates differences between layers. The slab's free faces can set its gap. The melt's height is fixed by an assumed volume for each oxide, which the added thickness mostly repeats.", "note": "This is one small glass. Its step scatters from glass to glass by 0.6 to 1.2 V, depending on the layer, so only the mean of many is a prediction. A state's shares are of its weight inside VASP's PAW spheres, and another division would give other shares.", "zero_of_the_shifts": "The blank only adds HfO₂ to HfO₂, which should shift nothing, yet its vacuum step lies 0.26 ± 0.05 V from that of the stack with no layer, for an unknown cause. So the zero of these shifts is unsure by about that much, and those from the blank were mostly more negative than the measured ones.", "threshold_shift_of_all_cells_V": {"mean": -0.591, "standard_error": 0.068, "cells": 127, "mean_from_the_stack_with_no_layer": -0.326}, "r2SCAN": {"vacuum_step_hafnia_less_silica_eV": -0.599, "slab_gap_eV": 4.345, "highest_filled_state_shares": {"Si": 0.0, "O": 0.94, "Hf": 0.06, "Ac": 0.0, "Eu": 0.0}, "lowest_empty_state_shares": {"Si": 0.09, "O": 0.36, "Hf": 0.12, "Ac": 0.35, "Eu": 0.07}, "threshold_shift_V": -0.022, "largest_force_left_eV_per_angstrom": 0.152, "dopants": {"Ac": {"effective_coordination_number": 5.37, "oxygen_bond_angstrom": 2.522, "share_of_its_oxygens_on_Si": 0.54, "share_of_its_oxygens_on_Hf": 0.5}, "Eu": {"effective_coordination_number": 5.31, "oxygen_bond_angstrom": 2.32, "share_of_its_oxygens_on_Si": 0.55, "share_of_its_oxygens_on_Hf": 0.45}}, "Si_O_Si_bridges": 41, "oxygens_on_one_Si": 14, "O_O_bonds": 0}, "structure_from_the_learned_potentials": {"cell_angstrom": [10.5, 10.5, 30.0], "elements": "Si O O Si Si O O O O Si O O O Si O Si O Si O O O O Si O Si Si Si Si O O Si O O O Si Si Si Si O O O O Si O O O Si O O O O O O O O Si O O O O O O O O O Si O Si O Si O Si O O O Hf O O Hf O Hf Hf Hf O O Hf Hf O Hf O O O Hf O Hf O O O O O Hf Hf O O Hf O Hf O O O O O O Hf Hf O O Hf O O O O O Hf O Hf O O O Hf O Hf O O O Hf Hf O O Hf O O O O Ac Ac Ac Ac O Ac Eu O O O O O Eu Ac O O O O O O", "tags": "01111010111010101101110001110011001101001000010100111111110111100010000121221121212121122221121111212221221111211112212212112222221221121211212111111111111111111111", "positions_angstrom": [[6.169, 8.598, 8.542], [0.595, 10.154, 11.614], [9.712, 3.086, 9.932], [9.496, 10.056, 11.125], [10.097, 4.368, 13.936], [3.147, 6.063, 6.783], [3.085, 5.594, 11.181], [7.966, 6.501, 6.04], [5.352, 8.1, 9.869], [3.213, 9.116, 14.479], [3.659, 3.178, 15.844], [3.481, 0.656, 8.203], [4.139, 4.461, 13.435], [1.668, 5.991, 7.473], [3.059, 7.712, 15.299], [1.436, 3.488, 6.174], [2.806, 9.094, 12.869], [1.316, 8.854, 12.268], [7.749, 8.847, 8.733], [1.183, 4.685, 14.183], [5.2, 1.176, 10.219], [1.409, 7.55, 11.366], [9.06, 3.06, 6.52], [9.16, 4.525, 7.164], [2.323, 1.757, 8.39], [10.457, 3.838, 11.182], [4.379, 4.972, 11.922], [1.761, 6.231, 10.51], [2.502, 4.258, 5.161], [5.231, 5.897, 5.383], [8.606, 7.71, 9.512], [9.483, 4.508, 12.407], [0.892, 1.212, 8.912], [1.892, 6.64, 8.953], [6.118, 7.434, 11.121], [10.009, 1.859, 15.642], [6.396, 6.218, 6.527], [0.4, 9.566, 14.928], [6.425, 4.864, 7.464], [9.197, 1.808, 7.553], [6.275, 8.472, 12.334], [5.918, 7.503, 7.382], [6.14, 3.351, 6.887], [2.119, 2.193, 6.838], [5.834, 2.175, 7.957], [2.989, 2.617, 9.649], [3.899, 4.96, 5.81], [8.767, 9.614, 17.564], [10.445, 3.09, 5.579], [4.702, 3.563, 6.138], [0.382, 0.763, 19.101], [3.864, 1.596, 12.217], [0.551, 5.195, 10.536], [0.996, 2.92, 11.946], [5.552, 6.089, 11.811], [4.121, 2.303, 10.798], [4.893, 3.703, 11.042], [9.145, 0.568, 9.914], [7.493, 2.953, 6.004], [1.948, 10.085, 15.045], [7.591, 6.926, 10.561], [9.571, 8.519, 10.506], [9.716, 2.847, 14.373], [9.209, 6.753, 8.371], [0.376, 6.528, 6.552], [5.028, 0.92, 8.621], [8.397, 10.246, 12.27], [9.854, 1.72, 9.035], [5.696, 10.062, 8.121], [9.309, 6.097, 6.922], [1.32, 4.409, 7.534], [8.964, 8.258, 16.731], [7.297, 10.164, 23.022], [2.17, 6.348, 20.993], [2.043, 2.428, 24.787], [5.547, 3.8, 23.312], [5.444, 6.182, 21.005], [7.785, 8.3, 15.578], [3.799, 6.383, 24.415], [2.059, 1.037, 21.06], [2.047, 3.798, 23.314], [5.456, 9.944, 19.372], [9.046, 9.05, 23.314], [5.539, 8.779, 21.186], [5.55, 5.238, 24.838], [7.322, 2.06, 20.699], [0.443, 7.472, 20.75], [7.295, 7.638, 22.83], [0.299, 6.385, 24.415], [0.294, 7.637, 22.83], [9.047, 7.679, 24.788], [5.54, 3.513, 21.117], [2.054, 10.13, 19.629], [5.549, 10.488, 24.837], [2.045, 4.991, 19.486], [3.682, 8.854, 19.202], [8.983, 8.453, 20.914], [9.134, 0.926, 20.962], [2.044, 7.678, 24.79], [9.103, 6.815, 17.371], [2.046, 9.049, 23.316], [7.299, 6.385, 24.414], [3.792, 7.637, 22.831], [5.499, 10.025, 17.361], [0.297, 1.135, 24.412], [0.297, 10.162, 23.024], [0.295, 2.241, 20.702], [7.415, 5.691, 19.569], [1.052, 2.051, 16.004], [6.527, 8.182, 18.966], [0.293, 2.386, 22.828], [3.706, 3.589, 19.166], [3.886, 6.118, 19.044], [5.286, 4.219, 15.28], [7.086, 7.317, 20.681], [9.047, 10.488, 24.838], [3.79, 2.386, 22.828], [5.545, 4.754, 19.385], [0.299, 4.914, 23.025], [2.048, 10.487, 24.838], [3.424, 0.994, 18.855], [5.544, 2.43, 24.783], [2.041, 3.616, 21.184], [3.856, 7.421, 20.696], [2.05, 5.237, 24.839], [3.797, 1.136, 24.413], [9.044, 2.43, 24.784], [3.797, 4.913, 23.024], [5.545, 7.679, 24.786], [9.047, 3.8, 23.312], [9.04, 3.434, 20.998], [7.298, 1.136, 24.411], [3.796, 10.162, 23.024], [9.463, 5.531, 14.874], [6.963, 3.07, 18.952], [5.546, 9.05, 23.313], [3.758, 2.221, 20.714], [7.292, 2.389, 22.827], [5.69, 4.807, 17.216], [9.277, 10.033, 19.47], [9.048, 5.238, 24.838], [7.36, 0.423, 19.302], [7.298, 4.915, 23.022], [5.4, 1.012, 20.724], [6.119, 0.317, 12.88], [7.869, 6.917, 13.663], [9.118, 4.587, 18.315], [5.455, 7.617, 16.768], [2.077, 8.829, 21.223], [6.747, 1.484, 17.018], [2.434, 2.623, 17.542], [1.699, 5.133, 17.397], [0.341, 8.582, 13.595], [0.112, 5.856, 19.703], [4.655, 9.808, 14.564], [0.013, 8.421, 16.023], [1.201, 6.3, 15.754], [2.348, 2.5, 13.831], [6.088, 6.076, 14.828], [6.291, 2.58, 14.862], [0.783, 3.322, 19.011], [0.498, 8.76, 19.217], [8.994, 2.22, 16.812], [9.886, 0.317, 15.022]]}, "structure_after_r2SCAN": {"cell_angstrom": [10.5, 10.5, 30.0], "elements": "Si O O Si Si O O O O Si O O O Si O Si O Si O O O O Si O Si Si Si Si O O Si O O O Si Si Si Si O O O O Si O O O Si O O O O O O O O Si O O O O O O O O O Si O Si O Si O Si O O O Hf O O Hf O Hf Hf Hf O O Hf Hf O Hf O O O Hf O Hf O O O O O Hf Hf O O Hf O Hf O O O O O O Hf Hf O O Hf O O O O O Hf O Hf O O O Hf O Hf O O O Hf Hf O O Hf O O O O Ac Ac Ac Ac O Ac Eu O O O O O Eu Ac O O O O O O", "tags": "01111010111010101101110001110011001101001000010100111111110111100010000121221121212121122221121111212221221111211112212212112222221221121211212111111111111111111111", "positions_angstrom": [[6.169, 8.598, 8.542], [0.54, 10.127, 11.632], [9.642, 3.083, 9.902], [9.438, 10.077, 11.141], [9.996, 4.291, 13.909], [3.147, 6.063, 6.783], [3.005, 5.586, 11.201], [7.966, 6.501, 6.04], [5.324, 8.096, 9.844], [3.103, 9.002, 14.491], [3.549, 3.092, 15.824], [3.481, 0.656, 8.203], [4.069, 4.421, 13.43], [1.668, 5.991, 7.473], [2.883, 7.646, 15.376], [1.436, 3.488, 6.174], [2.714, 8.933, 12.879], [1.212, 8.791, 12.274], [7.749, 8.847, 8.733], [1.052, 4.677, 14.195], [5.186, 1.196, 10.212], [1.274, 7.518, 11.33], [9.06, 3.06, 6.52], [9.16, 4.525, 7.164], [2.323, 1.757, 8.39], [10.402, 3.84, 11.143], [4.308, 4.97, 11.937], [1.698, 6.214, 10.504], [2.502, 4.258, 5.161], [5.231, 5.897, 5.383], [8.576, 7.689, 9.526], [9.418, 4.466, 12.366], [0.892, 1.212, 8.912], [1.892, 6.64, 8.953], [6.08, 7.414, 11.098], [9.91, 1.785, 15.582], [6.396, 6.218, 6.527], [0.3, 9.526, 14.896], [6.425, 4.864, 7.464], [9.197, 1.808, 7.553], [6.302, 8.452, 12.293], [5.918, 7.503, 7.382], [6.14, 3.351, 6.887], [2.119, 2.193, 6.838], [5.834, 2.175, 7.957], [2.993, 2.641, 9.612], [3.899, 4.96, 5.81], [8.652, 9.431, 17.653], [10.445, 3.09, 5.579], [4.702, 3.563, 6.138], [0.235, 0.633, 19.171], [3.807, 1.575, 12.195], [0.473, 5.194, 10.47], [0.992, 2.938, 11.844], [5.484, 6.09, 11.814], [4.09, 2.307, 10.797], [4.839, 3.718, 11.035], [9.16, 0.53, 9.863], [7.493, 2.953, 6.004], [1.852, 10.046, 14.972], [7.521, 6.856, 10.485], [9.466, 8.511, 10.573], [9.728, 2.719, 14.25], [9.209, 6.753, 8.371], [0.376, 6.528, 6.552], [5.028, 0.92, 8.621], [8.336, 10.37, 12.251], [9.854, 1.72, 9.035], [5.696, 10.062, 8.121], [9.309, 6.097, 6.922], [1.32, 4.409, 7.534], [8.951, 8.123, 16.769], [7.155, 10.038, 23.031], [2.041, 6.254, 21.019], [1.902, 2.302, 24.796], [5.406, 3.674, 23.321], [5.311, 6.081, 21.011], [7.725, 8.055, 15.688], [3.657, 6.257, 24.424], [1.916, 0.924, 21.113], [1.905, 3.672, 23.323], [5.316, 9.863, 19.412], [8.905, 8.924, 23.324], [5.394, 8.669, 21.216], [5.408, 5.112, 24.847], [7.18, 1.945, 20.728], [0.312, 7.352, 20.774], [7.154, 7.512, 22.839], [0.157, 6.259, 24.424], [0.152, 7.511, 22.839], [8.905, 7.553, 24.797], [5.416, 3.405, 21.149], [1.915, 10.022, 19.687], [5.407, 10.362, 24.846], [1.914, 4.864, 19.566], [3.544, 8.763, 19.251], [8.838, 8.339, 20.949], [8.989, 0.809, 21.005], [1.902, 7.552, 24.799], [9.374, 6.677, 17.329], [1.904, 8.923, 23.325], [7.157, 6.258, 24.423], [3.65, 7.511, 22.84], [5.356, 9.992, 17.427], [0.156, 1.009, 24.421], [0.155, 10.036, 23.033], [0.147, 2.103, 20.739], [7.276, 5.622, 19.565], [0.948, 1.924, 15.982], [6.376, 8.107, 18.999], [0.152, 2.26, 22.837], [3.595, 3.489, 19.251], [3.743, 6.009, 19.085], [5.168, 4.132, 15.295], [6.931, 7.222, 20.685], [8.905, 10.362, 24.847], [3.649, 2.26, 22.838], [5.417, 4.654, 19.405], [0.157, 4.788, 23.034], [1.906, 10.361, 24.848], [3.304, 0.884, 18.959], [5.403, 2.304, 24.792], [1.904, 3.493, 21.225], [3.721, 7.313, 20.705], [1.908, 5.11, 24.848], [3.656, 1.01, 24.422], [8.903, 2.304, 24.793], [3.656, 4.787, 23.033], [5.403, 7.553, 24.795], [8.906, 3.674, 23.321], [8.904, 3.311, 21.044], [7.156, 1.01, 24.42], [3.655, 10.036, 23.034], [9.249, 5.336, 14.892], [6.848, 2.972, 19.006], [5.405, 8.924, 23.322], [3.63, 2.099, 20.749], [7.151, 2.263, 22.836], [5.546, 4.635, 17.255], [9.133, 9.91, 19.525], [8.907, 5.112, 24.847], [7.228, 0.327, 19.346], [7.156, 4.789, 23.031], [5.274, 0.907, 20.786], [6.031, 0.326, 12.914], [7.715, 6.761, 13.671], [9.001, 4.447, 18.372], [5.28, 7.593, 16.742], [1.931, 8.716, 21.256], [6.658, 1.422, 17.042], [2.32, 2.527, 17.555], [1.593, 4.941, 17.497], [0.203, 8.53, 13.577], [-0.009, 5.718, 19.786], [4.578, 9.621, 14.59], [-0.052, 8.443, 16.042], [0.952, 6.225, 15.911], [2.219, 2.464, 13.813], [5.918, 5.982, 14.872], [6.186, 2.508, 14.832], [0.636, 3.188, 19.086], [0.368, 8.646, 19.269], [8.904, 2.212, 16.742], [9.743, 0.239, 15.003]]}, "run_times": ["melt and quench of 2 cells with the learned potential PET-MAD, 64 runs (164 atoms): 3,180 to 7,196 s each on 4 vCPUs (AMD EPYC).", "r²SCAN relaxation in VASP, 128 runs (164 atoms): 1,221 to 12,076 s each on 16 vCPUs (AMD EPYC, Intel Xeon).", "HSE06 single point in VASP, 4 runs (164 atoms): 1,514 to 2,201 s each on 16 vCPUs (AMD EPYC)."]}